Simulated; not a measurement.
{"formula": "Sm2O3", "space_group": "C2/m", "property": "relaxed structure and ground state", "method": {"name": "PBE+D3", "program": "our DFT code", "in_general": "The crystal is relaxed with density functional theory in our DFT code, a plane-wave PAW code, using PBE+D3, with spin. That is PBE, a GGA functional, with the D3(BJ) correction for dispersion forces. DFT starts from a learned potential's guess (PET-MAD or PET-OMat) where that lies near the starting structure, and from the starting structure too where the guess goes far. A few collinear magnetic orders are tried wherever a moment survives, and the relaxation keeps the starting symmetry unless such an order lowers it. All this is at 0 K, for perfectly ordered crystals, without zero-point energy, spin–orbit coupling or a Hubbard U.", "caveats": ["Holding 4f in the core can leave false steps in formation energy against La and Lu, which keep it in the valence. We haven't measured them in PBE+D3. A frozen 4f shell overstates the lanthanides' contraction. In our r²SCAN tests against measured cells, insulators' volumes were typically 2% too large with Pr or Nd and 1 to 2% too small with Dy to Tm, against 0.5% too large with Y, La or Lu.", "Our PAW files hold the 4f electrons of Sm in the core, as those of a trivalent ion, so its 4f moments and levels are left out unless a method treats that shell by name."]}, "notes": ["Sm is calculated as trivalent, with its 4f electrons held in the core, so their moment and levels are left out. Its PAW file is pslibrary's, regenerated by Quantum ESPRESSO 7.5's atomic code with an added f projector that was set by agreement with VASP.", "Holding 4f in the core can leave false steps in formation energy against La and Lu, which keep it in the valence. We haven't measured them in PBE+D3. A frozen 4f shell overstates the lanthanides' contraction. In our r²SCAN tests against measured cells, insulators' volumes were typically 2% too large with Pr or Nd and 1 to 2% too small with Dy to Tm, against 0.5% too large with Y, La or Lu."], "structure": {"cell": {"a": 14.241, "b": 3.612, "c": 8.856, "beta": 100.02}, "sites": [["Sm", "4i", 0.1347, 0, 0.4884], ["Sm", "4i", 0.1905, 0, 0.1377], ["Sm", "4i", 0.4666, 0, 0.188], ["O", "2a", 0, 0, 0], ["O", "4i", 0.0269, 0, 0.6557], ["O", "4i", 0.2968, 0, 0.3737], ["O", "4i", 0.3248, 0, 0.0281], ["O", "4i", 0.3708, 0, 0.7152]], "relaxed_in": "PBE+D3", "starting_structure": "a measured one from the Crystallography Open Database", "before_relaxation": {"space_group": "C2/m", "cell": {"a": 14.197, "b": 3.627, "c": 8.856, "beta": 99.99}, "sites": [["Sm", "4i", 0.1346, 0, 0.49], ["Sm", "4i", 0.19, 0, 0.1378], ["Sm", "4i", 0.4663, 0, 0.1879], ["O", "2a", 0, 0, 0], ["O", "4i", 0.0259, 0, 0.6562], ["O", "4i", 0.2984, 0, 0.3738], ["O", "4i", 0.325, 0, 0.0265], ["O", "4i", 0.3711, 0, 0.7136]]}}, "values": {"volume_Å3_per_atom": 14.95, "density_g_per_cm3": 7.75, "formation_energy_eV_per_atom": -3.468, "band_gap_eV": 3.81, "least_direct_gap_eV": 3.94, "magnetic_order_without_4f_moments": "none"}, "measured": ["Measured at an unlisted temperature: a = 14.197 Å, b = 3.627 Å, c = 8.856 Å and β = 99.99° (Schleid and Meyer, Journal of the Less-Common Metals 149, 73, 1989; COD 1530724). The relaxed volume is 0.1% smaller. In the measured cell, the relaxed fractional coordinates put every atom within 0.03 Å of its measured place."], "notes_on_the_results": {"notes": ["Relaxed Sm₂O₃: space group C2/m, 15 atoms in the primitive cell, 14.95 Å³ per atom, 7.75 g/cm³", "Neighbours: Sm1 has 7 O at 2.30 to 2.68 Å. Sm2 has 7 O (6 at 2.29 to 2.47 and 1 at 2.77 Å). Sm3 has 6 O at 2.25 to 2.56 Å [SmO₆ octahedron, uneven bonds, angles 81 to 109°; 1 more O at 3.15 Å]. O1 has 6 Sm (4 at 2.56 and 2 at 2.77 Å). O2 has 4 Sm (2 at 2.27, 1 at 2.31 and 1 at 2.43 Å). O3 has 4 Sm (2 at 2.30, 1 at 2.36 and 1 at 2.68 Å). O4 has 4 Sm (1 at 2.25, 1 at 2.29 and 2 at 2.31 Å). O5 has 5 Sm (1 at 2.33, 2 at 2.47 and 2 at 2.54 Å). The shortest Sm–Sm distance is 3.34 Å.", "Formation energy: −3.468 eV per atom, from rhombohedral Sm (space group R-3m) and O₂ molecules.", "Magnetism: no moments survive from a start with parallel spins. Sm's 4f moment is left out, since its 4f electrons are held in the core.", "Band gap (PBE+D3): 3.81 eV, indirect, from Γ to the zone-boundary point k = (1, 0, 0). The least direct gap is 3.94 eV, at a point near k = (0.88, 0, −0.06). Here k is in the reciprocal axes of the conventional cell."]}, "run_times": {"this_calculation": ["Our DFT code, PBE+D3 single point, 2 runs (15 atoms): 18 s (200 k-points) and 21 s (60 k-points, spin-polarised) on 4 vCPUs.", "Our DFT code, PBE+D3 relaxation (15 atoms, 60 k-points, 7 steps): 47 s on 4 vCPUs (Intel Xeon).", "Our DFT code, PBE+D3 single point with band energies, 3 runs (15 atoms, 60 k-points): from 6 s (bands at 11 k-points) to 35 s (bands at 88 k-points) on 4 vCPUs, summing to 63 s.", "s-dftd3, D3 dispersion energies at several volumes (15 atoms): 1 s on 4 vCPUs (AMD EPYC).", "Together these used 10 vCPU-minutes."]}}